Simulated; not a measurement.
{"material": "amorphous Al₈₁Hf₁₄Zr₅ oxide", "family": "amorphous high-κ oxides", "design": {"base": "Al", "second": "Hf", "second_percent": 14, "third": "Zr", "third_percent": 5, "fourth": null, "fourth_percent": 0, "nitrogen": 0}, "nominal_atomic_percent": {"Al": 31.21, "Hf": 5.39, "O": 61.46, "Zr": 1.93}, "method": "One cell of this glass, which learned potentials quenched from the melt and DFT then relaxed. One cell's values scatter about the glass's. Springs kept the hot anions from pairing. So fast a quench leaves more disorder than a real glass has, and the composition may really crystallise or unmix. VASP then calculated the cells in r²SCAN+rVV10 at one k-point, without spin. A cell counts as relaxed if no force is over 0.15 eV/Å. A learned potential proposes how the ions follow a strain or a field, and directions in which it slides are pinned. That can leave one cell's modulus a fifth too high. The moduli are Voigt's averages, an upper bound. Neighbours are counted within 1.32 times the cation's usual distance to its three nearest anions, and their means are over the cations. The mean bond length averages each kind of bond's median. The formation energy is from the elements' crystals and molecules, whose runs had their own cutoff and k-meshes, with no correction. The electrons' responses are plain r²SCAN's. The spectrum is of independent electrons on a finer mesh, with the empty bands raised by HSE06's shift. Tauc's line is fitted where α is 30,000 to 200,000 per cm, and no gap is given where it ends well below the cells' lowest transitions. The index is at 633 nm, from ε∞ in a finite field, with that spectrum's dispersion.", "check_against_measurements": {"summary": "Against measurements on dense films and bulk glasses of oxides and oxynitrides, this method's mean error, and its root-mean-square error in a change, were: density 1% low and 5% (45 cases); Young's modulus 18% low and 21% (29 cases); index 1% high and 3% (34 cases); dielectric constant κ 3% low and 37% (76 cases); Tauc gap 13% low and 23% (31 cases, and 1 with no value). Over amorphous materials of all sorts, they were 1% high and 2% for 50 bond lengths, and 1% high and 13% for 53 coordination numbers. No formation energy or thermal conductivity was compared.", "properties": {"density": {"bar": "met", "least_change_taken_as_resolved": "12%"}, "Young's modulus": {"bar": "missed, with an error in a change of 21% (23% among films), against a bar of 11% and 64% for predicting no change", "least_change_taken_as_resolved": "26%"}, "refractive index": {"bar": "missed, with an error in a change of 4.1% among films, against a bar of 3.5% and 19% for predicting no change", "least_change_taken_as_resolved": "7%"}, "dielectric constant κ": {"bar": "missed, with an error in a change of 37% (45% among films), against a bar of 15% and 90% for predicting no change", "least_change_taken_as_resolved": "57%"}, "Tauc gap": {"bar": "missed, with an error in a change of 23%, against a bar of 9% and 39% for predicting no change", "least_change_taken_as_resolved": "26%"}, "mean bond length": {"bar": "missed, with an error in a change of 2.7% among films, against a bar of 2% and 22% for predicting no change", "least_change_taken_as_resolved": "4%"}, "mean coordination number": {"bar": "missed, with an error in a change of 13% (15% among films), against a bar of 10% and 69% for predicting no change", "least_change_taken_as_resolved": "17%"}}}, "atoms_in_the_cell": {"Al": 32, "Hf": 5, "O": 62, "Zr": 2}, "density_g_per_cm3": 4.31, "youngs_modulus_gpa": 166.368, "mean_coordination": 4.974, "mean_bond_length_angstrom": 1.887, "formation_energy_ev_per_atom": -3.314, "bulk_modulus_gpa": 132.209, "shear_modulus_gpa": 64.47, "failures": [], "structure_from_the_learned_potential": {"cubic_cell_side_angstrom": 10.415, "positions_angstrom": {"Al": [[5.207, 9.023, 2.973], [1.177, 8.345, 6.561], [1.289, 7.021, 1.679], [9.651, 0.41, 7.835], [0.38, 9.381, 0.121], [4.468, 2.228, 0.693], [2.481, 4.409, 9.697], [0.128, 5.994, 8.136], [5.869, 9.972, 5.685], [2.015, 9.273, 3.491], [0.106, 3.768, 1.366], [7.071, 7.739, 4.542], [3.172, 1.879, 3.702], [4.139, 6.112, 1.769], [5.523, 2.433, 5.749], [8.299, 2.474, 5.666], [7.089, 3.865, 0.774], [3.915, 9.796, 0.8], [2.722, 7.34, 9.308], [8.138, 4.729, 8.007], [3.832, 8.02, 5.969], [0.319, 0.982, 2.679], [6.182, 4.683, 3.778], [9.108, 9.774, 5.357], [4.532, 4.916, 6.664], [6.675, 7.188, 1.213], [0.57, 3.139, 7.362], [4.108, 10.011, 8.345], [5.212, 5.055, 9.64], [0.568, 3.428, 4.409], [9.204, 5.832, 0.501], [3.071, 2.453, 6.826]], "Hf": [[7.175, 10.027, 10.404], [8.947, 8.852, 2.472], [1.597, 1.429, 9.531], [2.822, 5.205, 4.341], [6.493, 1.999, 8.424]], "O": [[8.094, 0.574, 8.827], [9.121, 6.003, 9.199], [3.68, 8.882, 9.718], [0.351, 5.575, 1.331], [3.289, 0.982, 0.287], [9.149, 9.029, 0.458], [10.387, 2.701, 2.765], [0.579, 10.109, 8.988], [8.991, 0.976, 6.179], [3.02, 4.151, 6.124], [1.856, 0.653, 3.528], [5.505, 0.349, 9.18], [0.776, 5.251, 4.484], [4.844, 2.98, 7.45], [6.17, 1.022, 6.663], [10.298, 9.5, 6.645], [2.266, 8.587, 5.105], [4.733, 5.754, 8.163], [7.975, 0.361, 1.822], [3.408, 9.288, 2.438], [7.019, 8.501, 2.884], [3.903, 1.792, 5.302], [8.866, 4.071, 0.719], [5.078, 7.545, 1.88], [2.609, 6.475, 2.63], [7.735, 3.129, 7.205], [0.687, 0.504, 1.006], [5.554, 0.123, 3.978], [6.721, 8.187, 10.206], [1.125, 2.492, 5.87], [1.659, 5.82, 8.929], [0.195, 6.9, 6.657], [2.114, 3.216, 8.312], [0.678, 8.44, 2.567], [4.113, 3.655, 10.141], [10.332, 1.954, 8.42], [9.246, 3.742, 4.922], [6.851, 4.136, 9.26], [2.57, 8.01, 7.588], [7.27, 6.011, 4.163], [5.244, 8.227, 4.678], [1.406, 7.908, 0.129], [4.572, 5.042, 3.098], [6.855, 3.586, 2.526], [5.536, 10.178, 1.407], [9.065, 7.838, 4.428], [6.947, 2.161, 4.586], [8.378, 6.837, 1.611], [4.432, 2.093, 2.452], [7.921, 5.91, 6.735], [7.437, 9.168, 5.624], [2.914, 0.89, 7.953], [6.09, 5.484, 0.752], [4.679, 9.301, 6.843], [9.686, 10.356, 3.719], [3.895, 6.323, 5.669], [6.283, 2.226, 0.427], [1.394, 3.304, 0.274], [3.51, 6.002, 0.069], [5.616, 4.187, 5.384], [2.269, 3.377, 3.612], [9.961, 4.5, 7.434]], "Zr": [[9.236, 5.876, 5.292], [6.488, 1.456, 2.71]]}}, "structure_relaxed_by_dft": {"cubic_cell_side_angstrom": 10.412, "positions_angstrom": {"Al": [[5.209, 9.019, 2.971], [1.181, 8.343, 6.557], [1.289, 7.021, 1.68], [9.649, 0.414, 7.825], [0.377, 9.378, 0.114], [4.465, 2.22, 0.685], [2.481, 4.405, 9.694], [0.124, 6.001, 8.137], [5.865, 9.972, 5.686], [2.02, 9.266, 3.487], [0.11, 3.768, 1.369], [7.071, 7.741, 4.546], [3.172, 1.876, 3.697], [4.139, 6.107, 1.776], [5.518, 2.436, 5.751], [8.293, 2.474, 5.665], [7.09, 3.861, 0.774], [3.915, 9.788, 0.796], [2.724, 7.333, 9.302], [8.128, 4.735, 8.005], [3.831, 8.018, 5.97], [0.319, 0.982, 2.675], [6.186, 4.679, 3.779], [9.108, 9.768, 5.355], [4.526, 4.91, 6.664], [6.676, 7.181, 1.216], [0.566, 3.14, 7.367], [4.11, 10.012, 8.344], [5.203, 5.06, 9.644], [0.572, 3.429, 4.413], [9.203, 5.833, 0.501], [3.056, 2.449, 6.818]], "Hf": [[7.177, 10.021, 10.392], [8.941, 8.856, 2.472], [1.597, 1.428, 9.53], [2.826, 5.205, 4.34], [6.488, 2.007, 8.426]], "O": [[8.091, 0.579, 8.815], [9.111, 6.003, 9.196], [3.678, 8.878, 9.712], [0.352, 5.573, 1.334], [3.287, 0.973, 0.283], [9.145, 9.028, 0.454], [10.389, 2.702, 2.769], [0.585, 10.108, 8.98], [8.988, 0.977, 6.174], [3.013, 4.149, 6.121], [1.859, 0.649, 3.52], [5.5, 0.355, 9.182], [0.775, 5.255, 4.475], [4.838, 2.986, 7.442], [6.161, 1.025, 6.663], [10.296, 9.494, 6.647], [2.267, 8.586, 5.104], [4.72, 5.753, 8.165], [7.972, 0.359, 1.823], [3.412, 9.282, 2.434], [7.02, 8.502, 2.889], [3.898, 1.792, 5.297], [8.868, 4.067, 0.717], [5.084, 7.535, 1.89], [2.612, 6.482, 2.634], [7.724, 3.134, 7.198], [0.68, 0.506, 1.0], [5.552, 0.125, 3.978], [6.716, 8.181, 10.206], [1.127, 2.488, 5.876], [1.652, 5.815, 8.936], [0.201, 6.896, 6.654], [2.11, 3.209, 8.314], [0.679, 8.437, 2.571], [4.114, 3.649, 10.138], [10.325, 1.955, 8.422], [9.251, 3.735, 4.927], [6.849, 4.136, 9.259], [2.57, 7.998, 7.584], [7.272, 6.013, 4.153], [5.246, 8.231, 4.682], [1.403, 7.906, 0.129], [4.572, 5.026, 3.095], [6.855, 3.584, 2.524], [5.536, 10.168, 1.401], [9.063, 7.853, 4.429], [6.94, 2.172, 4.588], [8.38, 6.838, 1.613], [4.426, 2.086, 2.445], [7.926, 5.913, 6.724], [7.435, 9.175, 5.621], [2.915, 0.89, 7.948], [6.094, 5.476, 0.757], [4.678, 9.298, 6.845], [9.686, 10.36, 3.719], [3.899, 6.322, 5.666], [6.283, 2.223, 0.424], [1.396, 3.3, 0.277], [3.515, 5.995, 0.075], [5.613, 4.191, 5.382], [2.271, 3.377, 3.61], [9.956, 4.501, 7.443]], "Zr": [[9.241, 5.879, 5.281], [6.484, 1.457, 2.711]]}}, "run_times": ["melt and quench on the learned potential PET-MAD-S 1.6 (with VASP's single points, to correct its pressure), 6 runs (96 to 104 atoms): 2,673 to 6,581 s each on 4 vCPUs (AMD EPYC, Intel Xeon).", "r²SCAN+rVV10 relaxation in VASP, 6 runs (96 to 104 atoms): 238 to 463 s each on 16 vCPUs (AMD EPYC, Intel Xeon).", "r²SCAN response to a field in VASP, 4 runs (96 to 101 atoms): 1,015 to 1,148 s each on 16 vCPUs (AMD EPYC).", "r²SCAN+rVV10 force constants in VASP, 4 runs (96 to 101 atoms): 435 to 530 s each on 16 vCPUs (AMD EPYC, Intel Xeon).", "r²SCAN+rVV10 elastic constants in VASP, 6 runs (96 to 104 atoms): 572 to 1,373 s each on 16 vCPUs (AMD EPYC, Intel Xeon).", "HSE06 levels in VASP, 4 runs (96 to 101 atoms): 77 to 168 s each on 16 vCPUs (AMD EPYC).", "r²SCAN optical spectrum in VASP, 4 runs (96 to 101 atoms): 394 to 507 s each on 16 vCPUs (AMD EPYC)."]}